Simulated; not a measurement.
{"material": "amorphous Ge₃₁S₅₀Se₁₉", "nominal_atomic_percent": {"Ge": 31.0, "S": 50.0, "Se": 19.0}, "how_its_cells_were_made": "A learned potential (a NEP) cooled 6 melts of about 100 atoms (starting temperature 1200 K) at 0.7 K/ps, under 0.3 GPa, and another, PET-MAD, annealed them. VASP, in r²SCAN+rVV10 without spin, then relaxed each glass's atoms and volume at 0 K. The melts were cooled under a load, which was chosen to bring six trial glasses near their measured densities. So fast a quench leaves more disorder than a real glass has, and the composition may really crystallise or unmix.", "cell": "Number 4 of 5. One cell's values scatter about the glass's.", "atoms_in_the_cell": {"Ge": 31, "S": 50, "Se": 19}, "structure": {"method": "A learned potential's quench, last relaxed in r²SCAN+rVV10 by our DFT code.", "cubic_cell_side_angstrom": 14.424, "positions_angstrom": {"Ge": [[1.55, 7.48, 8.9], [7.75, 2.74, 7.49], [8.76, 13.04, 13.61], [1.8, 8.04, 6.06], [5.01, 7.71, 9.91], [9.21, 0.97, 9.34], [11.79, 7.61, 13.22], [4.0, 14.37, 0.22], [3.07, 5.82, 3.58], [0.75, 3.29, 11.12], [3.66, 2.32, 12.47], [0.17, 14.42, 10.23], [8.21, 4.84, 3.46], [1.73, 13.8, 7.75], [11.03, 13.93, 11.19], [13.06, 1.46, 4.83], [0.74, 13.31, 4.58], [0.67, 8.11, 2.9], [4.11, 9.49, 12.97], [11.27, 3.43, 3.68], [3.6, 7.82, 0.81], [9.15, 11.82, 2.46], [6.77, 1.82, 13.9], [6.78, 11.62, 5.05], [6.49, 5.82, 8.38], [10.16, 9.95, 13.92], [4.08, 12.93, 5.07], [13.71, 5.89, 10.96], [9.6, 10.49, 6.98], [5.31, 4.19, 5.57], [11.73, 12.7, 4.77]], "S": [[5.93, 7.95, 7.89], [7.17, 1.87, 9.48], [8.84, 8.46, 6.38], [13.97, 4.24, 9.47], [12.53, 3.5, 5.55], [0.95, 6.28, 7.11], [0.32, 9.16, 4.83], [2.02, 0.91, 0.75], [2.45, 9.19, 2.13], [0.76, 12.22, 6.53], [13.21, 8.43, 1.78], [6.58, 5.81, 4.68], [9.78, 7.77, 14.2], [9.34, 13.2, 9.89], [2.22, 9.32, 7.86], [4.11, 5.83, 1.6], [9.13, 2.94, 4.16], [0.87, 5.91, 3.24], [2.49, 2.76, 14.39], [8.39, 4.89, 7.7], [3.47, 3.78, 4.37], [14.21, 7.92, 10.21], [5.67, 3.29, 12.62], [9.81, 6.4, 3.66], [10.86, 10.9, 1.41], [2.56, 12.77, 3.46], [8.44, 10.92, 12.9], [3.0, 11.35, 13.55], [9.64, 1.58, 7.24], [12.19, 1.61, 2.77], [12.04, 9.78, 12.72], [6.39, 6.07, 10.6], [4.73, 4.6, 7.68], [3.12, 6.53, 10.13], [9.89, 13.42, 3.79], [7.88, 13.15, 1.22], [12.21, 14.32, 6.2], [2.73, 7.74, 13.17], [10.93, 13.51, 13.39], [2.87, 3.06, 10.52], [14.36, 1.38, 11.95], [0.52, 4.95, 12.59], [5.46, 8.96, 0.25], [9.78, 7.77, 8.14], [5.51, 1.24, 1.22], [0.82, 1.12, 4.77], [10.84, 1.67, 10.7], [4.78, 10.92, 5.8], [11.57, 6.12, 11.59], [0.36, 1.08, 8.29]], "Se": [[11.7, 10.64, 5.86], [8.11, 12.3, 6.87], [4.42, 12.09, 0.69], [9.71, 9.73, 9.24], [7.4, 4.71, 1.22], [8.68, 3.0, 0.23], [2.01, 12.93, 9.92], [7.89, 10.12, 3.59], [7.37, 0.06, 12.38], [6.05, 13.57, 3.94], [3.74, 0.14, 6.77], [5.06, 9.86, 10.85], [3.86, 7.52, 5.01], [6.38, 2.12, 5.66], [12.94, 12.76, 10.45], [13.55, 6.84, 0.22], [3.84, 0.01, 12.3], [11.27, 5.38, 2.34], [13.46, 12.51, 3.15]]}}, "density": {"method": "The volume that VASP's r²SCAN+rVV10 gave after the learned potential's quench.", "known_error": "It was about 4% under the measured density in 32 chalcogenide glasses and films.", "g_per_cm3": 2.96}, "thermal_conductivity": {"method": "Calculated by the harmonic theory of Allen and Feldman, in r²SCAN+rVV10 without spin, by our plane-wave PAW DFT code. That relaxed the cell's atoms again at its volume, to 0.003 eV/Å, and found its force constants by perturbation theory, at 300 eV and Γ. They were interpolated to 4×4×4 wavevectors, with the long-ranged forces of the Born charges. A mode's diffusivity sums its couplings to the others by the heat flux, and we gave that sum's delta function a Gaussian's standard deviation of 0.57 meV, which is four spacings of the lower half of the modes. The modes have Bose–Einstein statistics, and the structure is frozen at every temperature. Anharmonicity, the long free paths of sound waves, any electrons' heat and a film's interfaces are left out.", "known_error": "It usually reads low, and it failed its check on changes. For about 35 chalcogenide glasses and films at room temperature, it gave a median of about 0.75 of the measured value, and 0.6 to 1.15 for eight in ten. Most bulk selenides read about 0.7, as did Ge₂Sb₂Te₅, the best-measured film, while one laboratory's films and two Te-rich glasses mostly read high. It followed the changes among bulk Ge–Ga–Se glasses, but among like tellurides it did worse than assuming none. Other temperatures are unchecked, and many such glasses soften or crystallise below 600 K.", "at_300_k_w_per_m_k": 0.176, "along_x_y_and_z_at_300_k_w_per_m_k": [0.196, 0.146, 0.186], "by_temperature_w_per_m_k": {"100 K": 0.145, "150 K": 0.16, "200 K": 0.168, "250 K": 0.173, "300 K": 0.176, "400 K": 0.179, "500 K": 0.18, "600 K": 0.181}}, "dielectric_response": {"method": "Perturbation theory in r²SCAN+rVV10 by our DFT code, on one shifted k-point, with the ions' part from the harmonic modes at Γ. One soft mode can dominate that part in a cell.", "known_error": "These weren't checked against measurements, and defect levels in a quenched cell's gap can inflate them. In 99 chalcogenide cells the electronic constant was a median 6% above that of a method in VASP, and the static one 9%.", "electronic_dielectric_constant": 4.44, "static_dielectric_constant": 5.9, "mean_born_charges_e": {"Ge": 2.43, "S": -1.19, "Se": -0.83}}, "notes_on_the_results": {"remarks": ["One melt gave no relaxation. The relaxation stalled."]}, "run_times": ["r²SCAN+rVV10 relaxation, perturbation theory with a field and Allen–Feldman sums in our DFT code (100 atoms): 699 s on 16 vCPUs (AMD EPYC)."]}